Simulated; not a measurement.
{"formula": "Y4C5", "space_group": "Pbam", "property": "plasma frequency and Fermi velocity", "method": {"name": "r²SCAN", "program": "The DFT code and BoltzTraP2 26.3.1", "known_error": "In our tests on 28 metals, its plasma frequencies missed the measured ones by 13% in the median and were mostly too high, most of all in the magnets Fe and FeSn, at 1.7 and 2.6 times the measured."}, "notes": ["BoltzTraP2 interpolated the bands from 140 irreducible k-points. The sums over the Fermi surface are at 300 K, without spin–orbit coupling. The plasma frequency is Drude's, unscreened. All electrons are taken to have one mean free path λ, which isn't calculated. Correlations that make electrons heavier are left out."], "values": {"plasma_frequency_eV": 3.26, "rms_fermi_velocity_1e5_m_per_s": 4.32, "resistivity_times_mean_free_path_1e-16_ohm_m2": 22.0, "lowest_plasma_frequency_eV": 2.46, "highest_plasma_frequency_eV": 3.75, "resistivity_times_mean_free_path_along_best_axis_1e-16_ohm_m2": 16.0, "resistivity_times_mean_free_path_along_worst_axis_1e-16_ohm_m2": 31.8}, "structure": {"cell": {"a": 6.592, "b": 11.964, "c": 3.673}, "sites": [["Y", "4g", 0.1067, 0.1957, 0], ["Y", "4h", 0.2434, 0.9574, 0.5], ["C", "2a", 0, 0, 0], ["C", "4h", 0.0991, 0.656, 0.5], ["C", "4h", 0.1388, 0.7645, 0.5]], "relaxed_in": "r²SCAN", "starting_structure": "a calculated one from the Materials Project"}, "ground_state": {"method": "r²SCAN", "program": "dft", "energy_above_hull_meV_per_atom": 0, "magnetic_order": "none"}, "notes_on_the_results": {"notes": ["The plasma frequency is 3.75 eV along c, 3.43 along b and 2.46 along a, with a root mean square of 3.26.", "The resistivity times λ is 16.0 × 10⁻¹⁶ Ω m² along c, 23.3 along b and 31.8 along a, with a harmonic mean of 22.0."]}, "run_times": {"this_property": ["r²SCAN single point with band energies, 3 runs (18 atoms, 162 k-points): from 15 s (bands at 60 k-points) to 33 s (bands at 320 k-points) on 16 vCPUs (Intel Xeon), summing to 68 s.", "BoltzTraP2, band interpolation and Boltzmann transport, 2 runs (18 atoms, 6 bands): 3 s (60 irreducible k-points) and 4 s (140 irreducible k-points) on 4 vCPUs (AMD EPYC).", "Together these used 19 vCPU-minutes."]}}